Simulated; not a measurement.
{"formula": "TbMnSi", "space_group": "P4/nmm", "property": "plasma frequency and Fermi velocity", "method": {"name": "r²SCAN", "program": "Our DFT code and BoltzTraP2 26.3.1", "known_error": "In our tests on 28 metals, its plasma frequencies missed the measured ones by 13% in the median and were mostly too high, most of all in the magnets Fe and FeSn, at 1.7 and 2.6 times the measured."}, "notes": ["BoltzTraP2 interpolated the bands from 405 irreducible k-points. The sums over the Fermi surface are at 300 K, without spin–orbit coupling. The plasma frequency is Drude's, unscreened. All electrons are taken to have one mean free path λ, which isn't calculated. Correlations that make electrons heavier are left out.", "These are the figures of the magnetic order that is given, and can change much with that order.", "The remaining notes are on the crystal's structure and ground state.", "Tb is calculated as trivalent, with its 4f electrons held in the core, so their moment and levels are left out. Its PAW file is pslibrary's, regenerated with an added f projector that was set by agreement with VASP.", "r²SCAN can give a metal moments that are too large, or that the real one lacks, and can choose the wrong order.", "r²SCAN's large moments on Mn made several metals' volumes over 5% too large in our tests."], "values": {"plasma_frequency_eV": 1.03, "rms_fermi_velocity_1e5_m_per_s": 1.4, "resistivity_times_mean_free_path_1e-16_ohm_m2": 70.3, "lowest_plasma_frequency_eV": 0.96, "highest_plasma_frequency_eV": 1.16, "resistivity_times_mean_free_path_along_best_axis_1e-16_ohm_m2": 57.4, "resistivity_times_mean_free_path_along_worst_axis_1e-16_ohm_m2": 79.1}, "structure": {"origin_choice": 2, "cell": {"a": 4.027, "c": 7.17}, "sites": [["Tb", "2c", 0.25, 0.25, 0.3464], ["Mn", "2a", 0.75, 0.25, 0], ["Si", "2c", 0.25, 0.25, 0.7804]], "relaxed_in": "r²SCAN", "starting_structure": "a measured one from the Crystallography Open Database"}, "ground_state": {"method": "r²SCAN", "program": "our DFT code", "energy_above_hull_meV_per_atom": 0, "magnetic_order_without_4f_moments": "antiferromagnetic"}, "notes_on_the_results": {"notes": ["The plasma frequency is 0.96 eV in the ab plane and 1.16 along c, with a root mean square of 1.03.", "The resistivity times λ is 79.1 × 10⁻¹⁶ Ω m² in the ab plane and 57.4 along c, with a harmonic mean of 70.3."]}, "run_times": {"this_property": ["Our DFT code, r²SCAN single point with band energies, 5 runs (6 atoms, 784 k-points, spin-polarised): from 8 s (bands at 75 k-points) to 26 s (bands at 320 k-points) on 16 vCPUs (AMD EPYC), summing to 86 s.", "BoltzTraP2, band interpolation and Boltzmann transport, 3 runs (6 atoms, 8 bands): from 4 s (75 irreducible k-points) to 4 s (405 irreducible k-points) on 4 vCPUs (Intel Xeon), summing to 12 s.", "Together these used 24 vCPU-minutes."]}}